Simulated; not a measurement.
{"formula": "LiScSiO4", "space_group": "Pnma", "property": "relaxed structure and formation energy", "method": {"name": "r²SCAN", "program": "dft", "known_error": "On oxides and halides in our tests, it missed measured formation enthalpies by 0.07 eV per atom and volumes by 1% on average. Its competing phases and elements may have used one too. Put on one zero, their energies agreed within 0.13 meV per atom in nine of ten, but about one magnetic run in fifty ended in another state."}, "notes": ["A learned potential took the relaxation's first steps, and DFT finished it. No distortion of lower symmetry was looked for, except any that an order of spins or orbitals brings, so the crystal may be unstable against one.", "The hull is built from a list of measured and predicted phases of these elements, in the same method. Most of those were relaxed by a learned potential and then loosely by DFT, which in a few left the potential's cell as it was.", "In our tests the cohesive energies of 22 transition metals missed by 0.4 eV per atom on average, and a compound carries its elements' errors in proportion.", "A label such as O1 counts that element's sites, in the structure's order.", "The formation energy is relative to bcc Li, hcp Sc (ferromagnetic in r²SCAN, unlike the real metal; the moments lower that metal by about 40 meV per Sc atom), diamond Si and O₂ molecules.", "Our list of phases has no other structure of this formula, so none was compared.", "The gap in r²SCAN is typically 20 to 30% too narrow, by our tests."], "structure": {"cell": {"a": 10.414, "b": 5.97, "c": 4.807}, "sites": [["Li", "4a", 0, 0, 0], ["Sc", "4c", 0.2256, 0.25, 0.4924], ["Si", "4c", 0.4094, 0.25, 0.9314], ["O", "4c", 0.0528, 0.25, 0.699], ["O", "4c", 0.4004, 0.25, 0.2646], ["O", "8d", 0.1679, 0.5393, 0.2824]], "relaxed_in": "r²SCAN", "before_relaxation": {"source": "a measured one from the Crystallography Open Database", "space_group": "Pnma", "cell": {"a": 10.432, "b": 5.965, "c": 4.817}, "sites": [["Li", "4a", 0, 0, 0], ["Sc", "4c", 0.2257, 0.25, 0.4923], ["Si", "4c", 0.4089, 0.25, 0.9311], ["O", "4c", 0.0523, 0.25, 0.6954], ["O", "4c", 0.3987, 0.25, 0.2631], ["O", "8d", 0.1684, 0.5401, 0.2821]]}}, "values": {"formation_energy_eV_per_atom": -3.226, "energy_above_hull_meV_per_atom": 0, "cohesive_energy_eV_per_atom": 6.32, "band_gap_eV": 5.29, "gap_is_direct": true, "least_direct_gap_eV": 5.29, "density_g_per_cm3": 3.2, "volume_Å3_per_atom": 10.67, "magnetic_order": "none", "dimensions_of_bonding": 3, "is_polar": false, "nearest_neighbours_Å": {"Si–O": 1.6, "Sc–O": 2.06, "Li–O": 2.14}, "neighbours": {"Li": "6 O (2 at 2.14, 2 at 2.15 and 2 at 2.23 Å) [LiO₆ octahedron, angles 74 to 106°]", "Sc": "6 O at 2.06 to 2.18 Å [ScO₆ octahedron, angles 70 to 112°]", "Si": "4 O (1 at 1.60, 1 at 1.62 and 2 at 1.66 Å) [SiO₄ tetrahedron, angles 99 to 116°]", "O1": "1 Si at 1.62 Å, 1 Sc at 2.06 Å and 2 Li at 2.15 Å", "O2": "1 Si at 1.60 Å, 1 Sc at 2.12 Å and 2 Li at 2.14 Å", "O3": "1 Si at 1.66 Å, 2 Sc at 2.09 and 2.18 Å and 1 Li at 2.23 Å"}, "shortest_distances_of_other_pairs_Å": {"Li–Si": 2.72, "Sc–Si": 2.85, "Li–Li": 2.98, "Li–Sc": 3.22, "Si–Si": 3.59, "Sc–Sc": 3.87}, "lowest_mixture_of_other_formulas": [{"formula": "Li2SiO3", "space_group": "Cmc2_1", "share_of_atoms": 0.429, "formation_energy_eV_per_atom": -2.734, "structure_is_from": "the Materials Project"}, {"formula": "Sc2Si2O7", "space_group": "C2/m", "share_of_atoms": 0.393, "formation_energy_eV_per_atom": -3.441, "structure_is_from": "the Materials Project"}, {"formula": "Sc2O3", "space_group": "Ia-3", "share_of_atoms": 0.179, "formation_energy_eV_per_atom": -3.857, "structure_is_from": "the Materials Project"}], "energy_above_that_mixture_meV_per_atom": -14}, "measured": ["Measured at an unlisted temperature: a = 10.432 Å, b = 5.965 Å and c = 4.817 Å (Hazen et al., American Mineralogist 81, 327, 1996; COD 9001721). The relaxed volume is 0.3% smaller. In the measured cell, the relaxed fractional coordinates put every atom within 0.02 Å of its measured place.", "Measured: volume 10.70 Å³/atom (diffraction)."], "notes_on_the_results": {"notes": ["Through its 6 O, Li shares edges with 2 Li, 2 Sc and 2 Si, and corners with 4 Sc and 2 Si. Through its 6 O, Sc shares edges with 2 Li and 1 Si, and corners with 4 Li, 4 Sc (Sc–O–Sc 130°) and 4 Si. Through its 4 O, Si shares edges with 2 Li and 1 Sc, and corners with 2 Li and 4 Sc.", "The relaxed crystal is itself among the listed phases, one from the Materials Project, and the Materials Project or the COD lists a sample in its space group.", "No moments survive from a start with parallel spins.", "The band gap is direct, at Γ. The valence bands are as high at the zone-boundary point k = (0.5, 0, 0.5), to within 0.01 eV. Here k is in the reciprocal axes of the conventional cell."]}, "run_times": {"relaxation_and_ground_state": ["The learned potential PET-MAD, first guess at the structure, which DFT may not use (28 atoms): 9 s on 4 vCPUs (AMD EPYC).", "r²SCAN single point (28 atoms, 36 k-points, spin-polarised): 19 s on 4 vCPUs (AMD EPYC).", "r²SCAN single point (28 atoms, 140 k-points): 9 s on 16 vCPUs (AMD EPYC).", "r²SCAN relaxation (28 atoms, 36 k-points, 5 steps): 8 s on 16 vCPUs (AMD EPYC).", "r²SCAN single point with band energies (28 atoms, 36 k-points, bands at 73 k-points): 12 s on 16 vCPUs (AMD EPYC).", "r²SCAN single point with band energies (28 atoms, 36 k-points, bands at 15 k-points): 7 s on 4 vCPUs (AMD EPYC 9R45).", "Together these used 10 vCPU-minutes."]}}